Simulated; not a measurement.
{"formula": "KSi2N3", "space_group": "Cmc2_1", "property": "phonon spectrum", "method": {"name": "harmonic phonons by finite displacements in r²SCAN", "program": "The DFT code for the forces and phonopy 4.13 for the interpolation, with our own scripts for the force constants and sums", "known_error": "In our tests of r²SCAN on insulators without moments, the highest optical frequency at Γ, without any longitudinal shift, was typically 1.3% from the measured one (91 crystals) and the entropy at 298 K 1.2% (62), with nine in ten within about 6 and 4%, but one soft polar mode was 30% too low."}, "notes": ["The force constants are from frozen waves at 8 distinct wavevectors, on a superlattice that is at least 11 Å across.", "The LO–TO splitting is from Born charges and ε∞ found by perturbation theory with r²SCAN.", "The optical frequencies at Γ are without the shift of the longitudinal modes.", "The sums over the modes are given whether or not the crystal survives to each temperature, and leave out anharmonicity and thermal expansion.", "An instability between the calculated wavevectors could be missed, as could a weak one to a uniform strain.", "The Debye temperature is that of a Debye spectrum with the same mean frequency, and can lie far from the usual one, which rests on the sound waves.", "The dispersion's lines are in the reciprocal axes of the conventional cell, and run from Γ up to the wave that doubles the primitive cell. A point with * is interpolated, which is least sure for the lowest branches, and can make a real mode imaginary. At ζ = 0 the longitudinal modes have their shift for that direction.", "Wavevectors q are in the reciprocal axes of the conventional cell.", "The remaining notes are on the crystal's structure and ground state.", "The gap in r²SCAN is typically 20 to 30% too narrow, by our tests."], "caution": "The crystal's structure or ground state is in some doubt; see the notes after the results.", "structure": {"cell": {"a": 9.486, "b": 5.659, "c": 5.002}, "sites": [["K", "4a", 0, 0.148, 0], ["Si", "8b", 0.1745, 0.3592, 0.4929], ["N", "4a", 0, 0.3289, 0.5055], ["N", "8b", 0.2385, 0.3811, 0.1578]], "relaxed_in": "r²SCAN", "starting_structure": "a calculated one from the Materials Project"}, "values": {"has_imaginary_modes": false, "highest_frequency_cm-1": 1284, "optical_frequencies_at_gamma_cm-1": [196, 199, 208, 220, 231, 265, 288, 306, 328, 340, 414, 418, 419, 442, 449, 474, 491, 504, 558, 601, 645, 658, 711, 721, 751, 760, 763, 805, 850, 865, 867, 1144, 1150], "highest_longitudinal_frequency_at_gamma_cm-1": 1284, "frequencies_at_zone_boundary_cm-1": {"q = (1, 0, 0)": [142, 151, 162, 173, 211, 216, 221, 226, 330, 332, 336, 353, 356, 377, 381, 428, 453, 453, 459, 488, 494, 558, 565, 644, 644, 677, 717, 754, 782, 785, 799, 837, 895, 953, 1142, 1275], "q = (0, 0, 1/2)": [154, 154, 165, 165, 193, 193, 271, 271, 274, 274, 327, 327, 353, 353, 354, 354, 444, 444, 508, 508, 524, 524, 631, 631, 688, 688, 744, 744, 772, 772, 854, 854, 926, 926, 1145, 1145], "q = (1/2, 1/2, 0)": [164, 172, 177, 179, 208, 212, 233, 277, 280, 300, 340, 349, 366, 375, 378, 413, 444, 456, 463, 477, 501, 584, 606, 608, 643, 686, 735, 742, 813, 819, 836, 841, 873, 931, 1154, 1207], "q = (1/2, 1/2, 1/2)": [179, 179, 203, 203, 207, 207, 257, 257, 302, 302, 346, 346, 378, 378, 407, 407, 443, 443, 454, 454, 507, 507, 597, 597, 690, 690, 764, 764, 774, 774, 859, 859, 912, 912, 1168, 1168], "q = (1, 0, 1/2)": [183, 183, 205, 205, 215, 215, 281, 281, 282, 282, 350, 350, 368, 368, 396, 396, 413, 413, 468, 468, 512, 512, 645, 645, 662, 662, 748, 748, 757, 757, 846, 846, 915, 915, 1195, 1195]}, "dispersion_cm-1": {"(ζ, 0, 0)": {"ζ = 0": [0, 0, 0, 196, 199, 208, 220, 231, 273, 288, 306, 328, 340, 414, 418, 419, 442, 449, 474, 491, 537, 558, 610, 645, 658, 711, 721, 760, 763, 781, 805, 865, 867, 910, 1144, 1284], "ζ = 1/2*": [91, 93, 185, 197, 197, 213, 217, 227, 281, 282, 322, 331, 360, 384, 391, 431, 441, 462, 472, 476, 534, 566, 587, 641, 653, 687, 721, 759, 772, 782, 805, 848, 887, 938, 1143, 1276], "ζ = 1": [142, 151, 162, 173, 211, 216, 221, 226, 330, 332, 336, 353, 356, 377, 381, 428, 453, 453, 459, 488, 494, 558, 565, 644, 644, 677, 717, 754, 782, 785, 799, 837, 895, 953, 1142, 1275]}, "(0, ζ, 0)": {"ζ = 0": [0, 0, 0, 196, 199, 208, 220, 236, 265, 288, 310, 328, 340, 418, 419, 420, 442, 449, 491, 504, 512, 558, 601, 646, 660, 711, 721, 751, 760, 805, 850, 862, 867, 966, 1144, 1150], "ζ = 1/2*": [150, 158, 178, 181, 207, 215, 258, 276, 286, 290, 326, 344, 360, 379, 389, 428, 449, 459, 463, 483, 512, 548, 601, 609, 644, 699, 732, 747, 785, 827, 834, 854, 867, 949, 1136, 1209], "ζ = 1": [142, 151, 162, 173, 211, 216, 221, 226, 330, 332, 336, 353, 356, 377, 381, 428, 453, 453, 459, 488, 494, 558, 565, 644, 644, 677, 717, 754, 782, 785, 799, 837, 895, 953, 1142, 1275]}, "(0, 0, ζ)": {"ζ = 0": [0, 0, 0, 196, 200, 210, 220, 231, 265, 289, 306, 332, 340, 414, 419, 437, 442, 449, 474, 504, 504, 558, 601, 645, 658, 713, 751, 760, 763, 778, 850, 865, 867, 958, 1144, 1150], "ζ = 1/4*": [75, 99, 161, 189, 192, 202, 229, 257, 261, 302, 308, 313, 332, 382, 393, 395, 432, 473, 480, 510, 518, 579, 600, 617, 678, 702, 748, 753, 766, 775, 851, 862, 886, 955, 1145, 1148], "ζ = 1/2": [154, 154, 165, 165, 193, 193, 271, 271, 274, 274, 327, 327, 353, 353, 354, 354, 444, 444, 508, 508, 524, 524, 631, 631, 688, 688, 744, 744, 772, 772, 854, 854, 926, 926, 1145, 1145]}}, "density_of_states": {"bin_width_cm-1": 100, "percent_of_modes": [0, 10, 15, 16, 14, 8, 8, 11, 8, 4, 0, 4, 1]}, "mean_frequency_cm-1": 522, "mean_frequency_by_element_cm-1": {"K": 210, "Si": 523, "N": 625}, "debye_temperature_of_the_mean_frequency_K": 1001, "widest_gap_cm-1": 170, "branch_groups": [{"branches": 34, "range_cm-1": [0, 966], "kinetic_energy_percent": {"N": 48, "Si": 34, "K": 18}}, {"branches": 2, "range_cm-1": [1136, 1284], "kinetic_energy_percent": {"N": 84, "Si": 16}}], "zero_point_energy_meV_per_atom": 97.1, "vibrational_free_energy_meV_per_atom": {"50 K": 97, "100 K": 97, "200 K": 92, "298 K": 83, "600 K": 23, "1000 K": -106}, "vibrational_entropy_J_per_K_mol_atoms": {"50 K": 0.2, "100 K": 1.7, "200 K": 6.8, "298 K": 12.0, "600 K": 25.1, "1000 K": 36.7}, "isochoric_heat_capacity_J_per_K_mol_atoms": {"50 K": 0.8, "100 K": 4.2, "200 K": 10.9, "298 K": 15.4, "600 K": 21.5, "1000 K": 23.5}, "isochoric_specific_heat_at_298_K_J_per_g_K": 0.673, "mean_on_site_force_constant_N_per_m": {"K": 109, "Si": 535, "N": 387}, "rms_displacement_along_one_axis_at_298_K_Å": {"K": 0.073, "Si": 0.05, "N": 0.062}, "rms_displacement_along_one_axis_at_0_K_Å": {"K": 0.047, "Si": 0.038, "N": 0.05}, "rms_displacement_by_axis_at_298_K_Å": {"K": {"a": 0.071, "b": 0.074, "c": 0.073}, "Si": {"a": 0.049, "b": 0.051, "c": 0.05}, "N": {"a": 0.061, "b": 0.063, "c": 0.062}}}, "ground_state": {"method": "r²SCAN", "program": "dft", "energy_above_hull_meV_per_atom": 21, "magnetic_order": "none"}, "notes_on_the_results": {"notes": ["The zone's boundary is listed only where a wave doubles the cell. The softest mode there has 35% of its kinetic energy on Si, 33% on K and 32% on N. N moves furthest.", "The remaining notes are on the crystal's structure and ground state.", "The crystal lies 21 meV per atom above another structure of this formula, one built by analogy with a form of KSi₂P₃, in space group C2/c."]}, "run_times": {"this_property": ["r²SCAN single point, 87 runs: from 8 s (12 atoms, 64 k-points) to 34 s (24 atoms, 32 k-points) on 4 vCPUs (Intel Xeon), summing to 28 min.", "r²SCAN single point, 38 runs (48 atoms, 16 k-points): 7 to 23 s each on 16 vCPUs, summing to 8.4 min.", "r²SCAN DFPT permittivity and Born charges with their ground state (12 atoms, 72 k-points, further k-points of its own for the field's response): 6 s on 16 vCPUs (Intel Xeon).", "phonopy, phonon spectrum and thermal properties from given force constants (12 atoms): 7 s on 4 vCPUs (Intel Xeon).", "phonopy, phonon density of states from given force constants (12 atoms): 3 s on 4 vCPUs (Intel Xeon).", "phonopy, phonon dispersion from given force constants (12 atoms): 1 s on 4 vCPUs (Intel Xeon).", "Together these used 4.1 vCPU-hours."]}}